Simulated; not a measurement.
{"formula": "Li3SmSb2", "space_group": "P-3m1", "property": "point defect", "of": {"defect": "Mg on Sm's site"}, "method": {"name": "HSE06 supercell at one k-point, with the atoms held where r²SCAN left them after a search in PBEsol, and corrected for its size", "program": "VASP 6.6.1, with our DFT code for the band gap and the permittivities, and pydefect 0.10.1 for the correction", "known_error": "Only two deep acceptors' levels were checked, which were 0.06 and 0.13 eV deeper than measured; those tests had no host whose gap r²SCAN closes."}, "notes": ["Charges from +1 to −1 were calculated, in a supercell of 54 atoms whose images lie 10.7 Å apart. There, at one mean-value k-point, away from Γ, VASP relaxed eight defect structures with PBEsol, and then, with r²SCAN, the best at each charge that the defect held. A relaxation stops, often at its first step in the second functional, once it is predicted to gain under 4 meV more in the first or 8 meV in the second, and that gain is counted. One that runs out of steps may have up to 50 meV left. The size correction (after Kumagai and Oba) uses a static permittivity of 26 to 29 by axis, from our DFT code's perturbation theory with r²SCAN. That functional gives this crystal next to no gap, so the permittivity is a rough one, from a coarse k-mesh that avoids the points of high symmetry, and with the response to a field in HSE06.", "The remaining notes are on the crystal's structure and ground state.", "Sm is calculated as trivalent, with its 4f electrons held in the core, so their moment and levels are left out. Its PAW file is pslibrary's, regenerated with an added f projector that was set by agreement with VASP.", "The ground state's values with spin–orbit coupling are our DFT code's without it, plus the changes that VASP finds in r²SCAN, since our DFT code can't add it with our PAW files that hold 4f electrons in the core."], "caution": "Some of these results are doubtful; see the notes after them.", "values": {"stable_charges": [0, -1], "transition_levels": [{"charges": "0/-1", "above_valence_band_eV": 0.0, "below_conduction_band_eV": 0.07, "kind": "shallow acceptor"}]}, "structure": {"cell": {"a": 4.567, "c": 7.279}, "sites": [["Li", "1a", 0, 0, 0], ["Li", "2d", "1/3", "2/3", 0.1463], ["Sm", "1b", 0, 0, 0.5], ["Sb", "2d", "1/3", "2/3", 0.7526]], "relaxed_in": "r²SCAN", "starting_structure": "a calculated one from the Materials Project"}, "ground_state": {"method": "r²SCAN", "program": "our DFT code", "energy_above_hull_meV_per_atom": 0, "magnetic_order_without_4f_moments": "none"}, "notes_on_the_results": {"notes": ["VASP then ran HSE06 on two of the defect's structures and on the perfect cell, with the atoms held. Those are the states that were stable in r²SCAN or might become so, and the hybrid hasn't tested any other charge. The valence-band top is the perfect cell's highest level, moved by r²SCAN's step from its k-point to the true top, and the gap of 0.1 eV is HSE06's by our DFT code. Spin–orbit coupling is left out, and may narrow that gap by up to a few tenths of an eV. The 4f electrons of Sm are held in the core, so any band edge, level or trapping that they would bring is left out.", "As the Fermi level rises through the gap, the defect's charge goes from 0 to −1. (0/−1) is shallow: no deeper state of its hole was found, and a hydrogen-like model with a calculated band mass of 0.23 free-electron masses binds it by under 0.01 eV. No positive state was found to be stable in the gap.", "Counting from the valence-band top, the study from r²SCAN's energies, in the same gap, has (0/−1) shallow, under 0.01 eV from the valence-band top by a hydrogen-like model.", "At a charge of −1, it has 6 Sb at 3.18 Å and 8 Li at 3.51 to 3.67 Å, where Sm had 6 Sb at 3.21 Å and 8 Li at 3.64 to 3.68 Å.", "In HSE06 some of the charge is in a band at a charge of 0, so that state is left out.", "These further numbers aren't settled. A state at a charge of 0 isn't counted, since some of the charge is in a band. If it is counted, then by HSE06's own states, at 0 and −1, (0/−1) lies 0.12 eV inside the valence band. The energy of so spread a hole depends on the cell. At its one k-point, the perfect crystal's highest filled level lies 0.35 eV below the valence-band top, and the hole gains up to 0.11 eV by exchange with itself.", "With so narrow a gap in r²SCAN the bands are far from parabolic, so the band mass is rough, and so is a shallow level's depth. Only the nearest neighbours are listed, so longer bonds may be left out.", "A shallow level's depth isn't the hybrid's own, since the model takes its mass and permittivity from the study in r²SCAN. The level (0/−1) lies so near the conduction-band bottom that the charge −1 may not be stable.", "In r²SCAN the crystal's bands meet or nearly do, so its step to the valence-band top is rough.", "The remaining notes are on the crystal's structure and ground state.", "The ground state's bands, in r²SCAN, touch or overlap only slightly, and that functional can close a real gap."]}, "run_times": {"this_property": ["Our DFT code, r²SCAN single point, 2 runs (6 atoms): 6 s (100 k-points) and 9 s (320 k-points) on 4 vCPUs (Intel Xeon).", "Our DFT code, HSE06 single point (6 atoms, 144 k-points): 17 s on 16 vCPUs (AMD EPYC).", "Our DFT code, r²SCAN single point with band energies (6 atoms, 196 k-points, bands at 4 k-points): 7 s on 4 vCPUs (Intel Xeon).", "Our DFT code, r²SCAN DFPT permittivity and Born charges with their ground state, stopped by an error (6 atoms, 75 k-points): 41 s on 16 vCPUs (Intel Xeon).", "Our DFT code, HSE06 DFPT permittivity and Born charges with their ground state (6 atoms, 75 k-points): 8.2 min on 16 vCPUs (AMD EPYC).", "Our DFT code, r²SCAN DFPT Γ-point phonons with their ground state (6 atoms, 75 k-points): 5.8 min on 4 vCPUs (Intel Xeon).", "pydefect, finite-size charge corrections, 8 runs: 2 to 3 s each on 4 vCPUs (AMD EPYC), summing to 20 s.", "Its runs, timed or not, include those on the perfect crystal, and the semilocal search for the defect's structures."]}}